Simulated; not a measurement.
{"formula": "Bi2S3", "space_group": "Pnma", "property": "the electronic and static permittivities, Born charges and optical vibrations at Γ", "method": {"name": "a repeat of the dielectric response, starting from the crystal as relaxed in r²SCAN+rVV10", "program": "VASP 6.6.1", "run_in": "r²SCAN+rVV10", "the_first_calculation_was_run_in": "r²SCAN+rVV10", "as_run": ["VASP calculated the response to a field from finite fields, and the vibrations at Γ from displacements in r²SCAN+rVV10, for the crystal as our DFT code relaxed it."], "by_quantity": ["birefringence: r²SCAN+rVV10, of the electrons alone, at long wavelengths; in size", "refractive index: r²SCAN+rVV10, of the electrons alone, at long wavelengths"], "the_first_calculation_in_general": "Perturbation theory gives the electronic permittivity and, except in most magnets, the Born charges. Where it can't take the ground state's functional, another stands in. Harmonic vibrations give the ions' part. Against measurements, r²SCAN's electronic permittivity was typically 5% off (HSE06's 2%), at worst 31% high or 66% low, and the top frequency 3%. Across 120 crystals, r²SCAN's static permittivity was typically 4% off below 20, and 21% above. Our DFT code gives the electrons' response and force constants. A repeat uses VASP. Our own scripts take slopes where runs give only forces or Berry phases, impose symmetry and sum rules, find the modes, and apply Gonze and Lee's formulas.", "caveats": ["VASP's response to a field is on a fixed k-mesh, and unlike our DFT code's has no test of its own error."]}, "notes": ["VASP calculated the response to a field from finite fields, and the vibrations at Γ from displacements in r²SCAN+rVV10, for the crystal as our DFT code relaxed it.", "VASP's response to a field is on a fixed k-mesh, and unlike our DFT code's has no test of its own error. We set its finite fields up to 2.5 times as strong as those from which VASP warns of tunnelling."], "values": {"electronic_permittivity": 11.92, "static_permittivity": 64.7, "refractive_index": 3.452, "birefringence": 0.512, "lowest_optical_vibration_at_Γ_in_cm⁻¹": 20, "highest_vibration_at_Γ_without_the_longitudinal_shift_in_cm⁻¹": 305, "highest_vibration_at_Γ_with_the_longitudinal_shift_in_cm⁻¹": 305}, "structure": {"cell": {"a": 11.361, "b": 3.987, "c": 11.076}, "sites": [["Bi", "4c", 0.0132, 0.25, 0.1742], ["Bi", "4c", 0.3393, 0.25, 0.9672], ["S", "4c", 0.0491, 0.25, 0.6286], ["S", "4c", 0.2141, 0.25, 0.3067], ["S", "4c", 0.3784, 0.25, 0.5573]], "relaxed_in": "r²SCAN+rVV10", "starting_structure": "a measured one from the Crystallography Open Database"}, "notes_on_the_results": {"notes": ["Electronic permittivity ε∞, with the ions held: 9.67 along a, 13.12 along b and 12.96 along c, with a mean of 11.92. Well below the gap and above the vibrations, the mean gives a refractive index of 3.452, and the birefringence is 0.512. Light that passes straight through the layers has indices of 3.600 and 3.622, which differ by 0.022.", "Born charges in e, as means over directions: Bi1 +5.32 (principal values +3.26, +5.53 and +7.18), Bi2 +4.85 (principal values +3.68, +4.30 and +6.57), S1 −3.49 (principal values −4.31, −4.04 and −2.12), S2 −3.11 (principal values −3.63, −3.58 and −2.11), S3 −3.57 (principal values −4.47, −4.17 and −2.08).", "Static permittivity, with the ions free and the cell held: 18.8 along a, 85.6 along b and 89.8 along c, with a mean of 64.7. For a field straight across the layers it is 18.8. Of the 52.8 that the ions add to the mean, 19.7 comes from the vibration at 106 cm⁻¹ (kinetic energy 81% S and 19% Bi), 9.00 from that at 80 cm⁻¹ (76% Bi and 24% S) and 7.80 from that at 56 cm⁻¹ (81% Bi and 19% S). The lowest vibration that adds 0.1 or more is at 29 cm⁻¹ (93% Bi), and adds 0.45. The polar vibrations' mean frequency, weighted by what each adds and taken over inverse squares, is 77 cm⁻¹.", "Optical vibrations at Γ, without the longitudinal shift, run from 20 to 305 cm⁻¹, and number 57. The lowest one's kinetic energy is 86% Bi and 14% S, and the highest one's 91% S. With the field that a long polar wave brings, the highest frequency in any direction is 305 cm⁻¹."]}, "run_times": {"this_calculation": ["VASP, r²SCAN+rVV10 finite-field permittivity and Born charges with their ground state (20 atoms, 63 k-points): 7.4 h on 16 vCPUs (AMD EPYC).", "VASP, r²SCAN+rVV10 forces in one displaced cell for Γ phonons, 20 runs (20 atoms, 32 k-points): 4.1 to 12 min each on 16 vCPUs, summing to 2.2 h.", "Together these used 154 vCPU-hours."]}}